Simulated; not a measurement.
{"formula": "Ni(N2H4)3(NO3)2", "space_group": "P-3c1", "property": "effective masses", "method": {"name": "r²SCAN+rVV10 without spin–orbit coupling or phonons, as the bare bands' conductivity masses, averaged over each edge's carriers at 300 K", "program": "The DFT code and BoltzTraP2 26.3.1", "known_error": "We have no test on magnets or on bands as narrow as its electrons' and holes', whose masses depend strongly on the functional, and whose real carriers often hop as small polarons."}, "notes": ["A carrier's mass is the harmonic mean over directions.", "The distance to the next band is the least at one k-point, among the states within 0.1 eV of the edge.", "The moments are held in their order, which a real crystal may have lost at 300 K. Another order, even of nearly the same energy, can halve or double a heavy mass.", "Values are capped at 50 mₑ. A heavier mass is only rough, and the interpolation's noise can make it far too light.", "Coordinates of k are in the reciprocal axes of the conventional cell.", "The remaining notes are on the crystal's structure and ground state.", "Without a U, the gap in r²SCAN+rVV10 of a compound with moments on an open d shell can be several times too narrow.", "r²SCAN+rVV10 can choose the wrong magnetic order, or give one to a crystal that really has none."], "values": {"electron_mass_mₑ": 8.0, "electron_masses_by_direction_mₑ": {"in the ab plane": 7.0, "along c": 11}, "electron_density_of_states_mass_mₑ": 9.3, "effective_density_of_conduction_states_at_300_K_per_cm3": 7.1e+20, "conduction_bottom_at": "near k = (0, 0, 0.22)", "distance_to_the_next_conduction_band_of_its_spin_eV": 0.0, "hole_mass_mₑ": 50, "hole_masses_by_direction_mₑ": {"in the ab plane": "over 50", "along c": 22}, "hole_density_of_states_mass_mₑ": 27, "effective_density_of_valence_states_at_300_K_per_cm3": 3.5e+21, "valence_top_at": "L", "distance_to_the_next_valence_band_of_its_spin_eV": 0.0}, "structure": {"cell": {"a": 8.02, "c": 7.428}, "sites": [["Ni", "2b", 0, 0, 0], ["O", "12g", 0.1581, 0.5411, 0.1243], ["N", "4d", "1/3", "2/3", 0.1239], ["N", "12g", 0.0461, 0.2367, 0.8378], ["H", "12g", 0.006, 0.3254, 0.8999], ["H", "12g", 0.1346, 0.3238, 0.3111]], "relaxed_in": "r²SCAN+rVV10", "starting_structure": "a measured one from the Crystallography Open Database"}, "ground_state": {"method": "r²SCAN+rVV10", "program": "dft", "energy_above_hull_meV_per_atom": 377, "magnetic_order": "antiferromagnetic"}, "notes_on_the_results": {"notes": ["Holes, whose edge lies at L: 130 mₑ in the ab plane and 22.1 along c, with a harmonic mean of 49.6. Their density-of-states mass, with all bands and valleys, is 26.7 mₑ. At the edge's own wavevector, the next band of its spin lies 0.02 eV lower. Among the states within 0.1 eV of the edge, that vertical distance falls to zero."]}, "run_times": {"this_property": ["r²SCAN+rVV10 single point with band energies, 6 runs (54 atoms, 5×5×5 k-mesh, spin-polarised): from 23 s (bands at 1 k-point) to 85 s (bands at 320 k-points) on 16 vCPUs (AMD EPYC), summing to 5.7 min.", "BoltzTraP2, band interpolation and Boltzmann transport (54 atoms, 12 bands, 246 irreducible k-points): 9 s on 4 vCPUs (Intel Xeon).", "Together these used 92 vCPU-minutes."]}}